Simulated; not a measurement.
{"formula": "Pd7SnGe2", "space_group": "I4/mmm", "property": "electric field gradients and quadrupole couplings", "method": {"name": "r²SCAN", "program": "our DFT code", "known_error": "In our tests on 74 crystals, 83 quadrupole couplings of various elements lay typically 10% from the measured ones, and within 25% four times in five, though small ones can be far off."}, "notes": ["The gradients are for atoms at rest. Vzz is the tensor's principal value of largest size. A coupling is the size of eQVzz/h, for the isotope's tabulated quadrupole moment Q (Stone, IAEA, INDC(NDS)-0833, 2021). A site's number counts its element's sites in the structure's order.", "Spin–orbit coupling is left out, which can move the gradients at and beside Sn. In our tests it moved some heavy elements' by next to nothing, and Bi's in Bi₂Se₃ by over half."], "caution": "Some of these results are doubtful; see the notes after them.", "structure": {"cell": {"a": 4.028, "c": 19.969}, "sites": [["Pd", "2a", 0, 0, 0], ["Pd", "4d", 0, 0.5, 0.25], ["Pd", "8g", 0, 0.5, 0.1008], ["Sn", "2b", 0, 0, 0.5], ["Ge", "4e", 0, 0, 0.1737]], "relaxed_in": "r²SCAN", "starting_structure": "a calculated one from the Alexandria database"}, "values": {"sites": {"Pd1": {"Vzz_1e21_V_per_m2": -6.45, "asymmetry": 0.0, "isotope": "105Pd", "quadrupole_coupling_size_MHz": 103, "highest_NQR_line_MHz": 30.9}, "Pd2": {"Vzz_1e21_V_per_m2": 0.79, "asymmetry": 0.0, "isotope": "105Pd", "quadrupole_coupling_size_MHz": 12.6, "highest_NQR_line_MHz": 3.77}, "Pd3": {"Vzz_1e21_V_per_m2": -2.77, "asymmetry": 0.35, "isotope": "105Pd", "quadrupole_coupling_size_MHz": 44.2, "highest_NQR_line_MHz": 13.0}, "Sn": {"Vzz_1e21_V_per_m2": -2.55, "asymmetry": 0.0}, "Ge": {"Vzz_1e21_V_per_m2": -1.26, "asymmetry": 0.0, "Vzz_axis": "along c", "isotope": "73Ge", "quadrupole_coupling_size_MHz": 5.97, "highest_NQR_line_MHz": 0.994}}}, "ground_state": {"method": "r²SCAN", "program": "our DFT code", "energy_above_hull_meV_per_atom": 30, "magnetic_order": "none"}, "notes_on_the_results": {"notes": ["By Löwdin's projections, Ge's p orbital along the axis of Vzz holds 0.98 electrons, and the two across it 0.93 each on average. These counts move charge from anions to cations, so they compare only between sites with like neighbours, and to about 0.03 electron. In our tests an imbalance of under 0.2 electron followed the gradient poorly.", "The gradient at Pd1, Pd2 and Pd3 is what is left of large parts that cancel. In our repeats of gradients over 0.3 × 10²¹ V/m² that passed our other checks, our DFT code's and VASP's sizes differed by over a quarter at 3 of 36 sites of Pd and 12 of 55 of Pt.", "At Pd1, Pd2, Pd3 and Sn, a coarser mesh of k-points may change the gradient by up to a quarter, or by 0.04 × 10²¹ V/m² where it is small."]}, "run_times": {"this_property": ["Our DFT code, r²SCAN single point with electric field gradients (10 atoms, 2,700 k-points): 16 s on 16 vCPUs (AMD EPYC).", "Our DFT code, r²SCAN single point with electric field gradients (10 atoms, 1,152 k-points): 29 s on 4 vCPUs (AMD EPYC).", "Our DFT code, r²SCAN single point (10 atoms, 576 k-points): 23 s on 4 vCPUs (AMD EPYC).", "Together these used 7.7 vCPU-minutes."]}}